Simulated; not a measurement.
{"fragment": "CH2CH2I", "formula": "C2H4I", "covered_by": "(EtCp)*, 3 in the cell, or 1.9 a nm²", "abbreviations": {"EtCp": "ethylcyclopentadienyl, C7H9"}, "face": "Rh(111)", "about": "Part of a network of reactions for the thermal atomic layer deposition of Rh on itself. The slab was cut from the crystal at rev-vdW-DF2's lattice (a = 3.811 Å), and is 6.6 Å thick, with its lowest 50% of atoms held. In rev-vdW-DF2's tests of this slab with Cl, CO and an adatom, a finer k-mesh than the energies' moved an energy of adsorption by up to 0.01 eV (0.6%), a wider cell (where the site was the same) by 0.04 eV (2.1%), and more held layers by 0.06 eV (3.0%), where the percentages are of those energies' mean size. The clean slab has no moment in rev-vdW-DF2, but r²SCAN+rVV10 has a magnetic state that is 3 meV an atom lower, which isn't used.", "method": "Plane-wave PAW DFT in our DFT code. rev-vdW-DF2 made the structures and vibrations, from starts that learned potentials proposed, and r²SCAN+rVV10, optB88-vdW and RPBE are single points on those structures. optB88-vdW is close kin to rev-vdW-DF2, so their agreement shows little. RPBE has no dispersion, so it binds large fragments too weakly, to the slab and to each other. A star marks what is adsorbed. Energies are electronic, with no zero-point energy unless they say so. PET-MAD ran with D3 dispersion. The slab is Rh100, with its lowest 50 atoms held, in a cell of 1.57 nm² by 25 Å, with a dipole correction. Its k-mesh is 2×2 shifted for structures and 3×3 for energies, which are extrapolated from a Gaussian smearing of 0.2 eV. Each energy had a search for lower electronic states. rev-vdW-DF2's also tested for a magnet, and the other methods have spin only where it found one. In a bond or a structure the slab's atoms are marked (s) and the layer's (l), and z is from the slab's highest atom under the layer alone. Atoms count as bonded within 1.22 times the sum of their covalent radii plus 0.1 Å, and hollows of different stacking aren't told apart. The layer's copies are spectators, and whatever the equation names is added to them. Every structure has that same count, which stay whole on the slab but are arranged anew, and its energy is taken against the layer alone, as its own search arranged it, which needn't be the lowest way. What is added can squeeze the spectators into the rest of a small cell, which can cost more than on a wide face at this coverage. Only a metal atom that is added, bare or in a complex, may bond to spectators, and not if one of its ligands is their like. Any other bond to one counts as another species, and so as another step. Whether such a layer would form, or last at a process's temperature, isn't tested here.", "the_layer_alone_in_rev-vdW-DF2": {"copies_by_their_bonds": {"C to 1 Rh (×5)": 3}}, "known_errors": ["Against 9 binding energies of H, O and small molecules on Ru, Rh and Ir, derived from measurements, the mean absolute error was 0.33 eV (29% of the mean size) in rev-vdW-DF2, 0.49 (43%) in r²SCAN+rVV10, 0.33 (29%) in optB88-vdW and 0.29 (25%) in RPBE. In rev-vdW-DF2, all of them were too strong. RPBE's error is mostly that of NH₃ and two alkanes, which it binds too weakly or not at all. In rev-vdW-DF2, 7 differences between them of over 0.2 eV (0.61 on average) were 25% off, and 100% had the right sign. So rev-vdW-DF2 missed our pass mark (0.2 eV and 25%, with differences under 50% off and 85% right in sign). Trends between faces are barely tested. No measured case had a halogen, a precursor or a large ligand, or was on Mo or a compound.", "That check is of clean faces. Among spectators only two values were checked, water's binding among O on Ru and CO's barrier to burning among O on Rh (with 0.44 of a layer, against the measured 0.5), and the mean absolute error was 0.18 eV (20% of the mean size) in rev-vdW-DF2, 0.33 (37%) in r²SCAN+rVV10, 0.18 (21%) in optB88-vdW and 0.27 (30%) in RPBE. These are too few for a pass.", "A lower arrangement may exist. A fragment that is no step's reactant has seldom had such a start.", "Of 161 random states and tops on covered faces, a search twice as long from another seed found one lower by over 0.1 eV for 29 (18%), by 1.12 eV at most, and only a higher one for 25. It found one for 1 of the 2 that had none.", "In 14 random cases with no spin in the narrower cells, VASP's r²SCAN+rVV10 gave the saddles' heights over their two ends within 0.008 eV of this program's on average (1.0% of their mean size), and 0.04 eV at worst."], "search": "The learned potential PET-MAD relaxed 73 starts, and then 32 changes to the lowest. Some were set aside, as it broke up (25 starts); it bonded to a spectator (3 starts). Another learned potential relaxed the lowest again. DFT relaxed 4 of the proposed structures.", "outcome": "No minimum was found in which it and the layer both stay whole, with no bond between them that would count as another species. In rev-vdW-DF2 the lowest of the starts that broke gave C2H4* + I*.", "run_times": ["a search for a fragment's layers with the learned potential PET-MAD (196 atoms): 5,414 s on 16 vCPUs (AMD EPYC).", "anneals by molecular dynamics, and relaxations with a learned potential, and not DFT (148 atoms): 151 s on one shared H100.", "relaxations with a learned potential, and not DFT, 2 runs (148 to 155 atoms): 1 to 2 s each on one shared H100.", "rev-vdW-DF2 relaxation of a slab in our DFT code, 8 runs (148 to 155 atoms): 280 to 4,782 s each on 16 vCPUs (AMD EPYC, Intel Xeon).", "rev-vdW-DF2 single point on a slab in our DFT code, with a search for lower electronic states, 3 runs (148 atoms): 108 to 1,848 s each on 16 vCPUs (AMD EPYC, Intel Xeon).", "a search for a fragment's poses with the learned potential PET-MAD (107 atoms): 522 s on 16 vCPUs (Intel Xeon).", "a search for a fragment's poses among spectators with the learned potential PET-MAD (155 atoms): 670 s on 16 vCPUs (Intel Xeon).", "r²SCAN+rVV10 single point on a slab in our DFT code, with a search for lower electronic states (148 atoms): 562 s on 16 vCPUs (AMD EPYC).", "optB88-vdW single point on a slab in our DFT code, with a search for lower electronic states (148 atoms): 185 s on 16 vCPUs (AMD EPYC).", "RPBE single point on a slab in our DFT code, with a search for lower electronic states (148 atoms): 149 s on 16 vCPUs (AMD EPYC)."]}